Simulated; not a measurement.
{"formula": "SrIr2Zn9", "space_group": "I4_1/amd", "property": "orbital make-up of the electronic states", "method": {"name": "r²SCAN, with Löwdin's projections of the states", "program": "our DFT code", "known_error": "In our tests on 61 crystals, our DFT code and VASP agreed within 0.05 eV on a centre and 1 point on a share nine times in ten, but another choice of orbitals often changes a share by 10 to 60% of itself, and typically moves a centre by 0.1 eV, or by 0.3 for an early metal's d and 0.7 for a metal's p."}, "notes": ["Our DFT code projects the states on free atoms' orbitals, made orthogonal by Löwdin's method, and our own script averages over energy, so counts and shares are approximate.", "A shell's centre is the mean energy of the middle 80% of its filled states, over all its element's atoms, and its marks are the means around their 10% and 90% points. Its count includes its share of the bonds, so a formally empty shell has one too.", "In our tests against measurement (in arXiv:1505.05245 and arXiv:2007.11150), r²SCAN put the d states of Zn and Cd 1.6 to 3.2 eV too high.", "Energies are from the Fermi level, and states are counted down to −12 eV, or −17 for Zn 3d. A shell may have gaps between its marks, so its centre is a mean and needn't be a level. Weight in a distant band can pull a mark far out, and the centre too.", "Densities of states are of both spins, and are converged to about 5%, except beside narrow peaks and in dips. Those at the Fermi level are averaged over about 0.1 eV, so beside a steep edge they take in its tail.", "The empty d shell of Sr is projected on for the shares, and not for the counts.", "The d shell of Sr is wide enough to take in part of the neighbours' states, so its weight at the Fermi level can be too high.", "These states are calculated without spin–orbit coupling, which would split Ir 5d."], "caution": "Some of these results are doubtful; see the notes after them.", "structure": {"origin_choice": 2, "cell": {"a": 10.55, "c": 6.94}, "sites": [["Sr", "4a", 0, 0.75, 0.125], ["Ir", "8d", 0, 0, 0.5], ["Zn", "4b", 0, 0.25, 0.375], ["Zn", "32i", 0.123, 0.0416, 0.1869]], "relaxed_in": "r²SCAN", "starting_structure": "a calculated one from the Alexandria database"}, "values": {"filled_shells": {"Ir 5d": {"electrons_per_atom": 8.7, "centre_eV": -2.57, "lower_mark_eV": -5.4, "upper_mark_eV": -1.1}, "Zn 3d": {"electrons_per_atom": 10.0, "centre_eV": -7.53, "lower_mark_eV": -8.1, "upper_mark_eV": -7.0}}, "states_at_the_fermi_level_per_eV_per_atom": 0.37, "mean_states_per_eV_per_atom_in_ranges_from_the_fermi_level": {"−1.5 to 0 eV": 0.38, "−0.3 to 0 eV": 0.35, "0 to 0.3 eV": 0.39, "0 to 1.5 eV": 0.32}, "shares_at_the_fermi_level_percent": {"Ir 5d": 23, "Sr 4d": 13, "Zn 3d": 2, "the rest": 62}, "states_at_the_fermi_level_per_eV_per_atom_of_its_element": {"Sr 4d": 0.56, "Ir 5d": 0.51, "Zn 3d": 0.01}}, "ground_state": {"method": "r²SCAN", "program": "our DFT code", "energy_above_hull_meV_per_atom": 0, "magnetic_order": "none"}, "notes_on_the_results": {"notes": ["Within 1.5 eV of the Fermi level the density of states, per eV and atom and averaged over about 0.1 eV, is highest (0.67) at the lower end of that range. Within 1.5 eV of the Fermi level it is lowest (0.14) at +1.45 eV.", "The rest of the states lies in shells that aren't named, such as most elements' outer s, or in no orbital, as between the atoms. At the Fermi level it is so large that the named shells are a poor description. Most metals' empty p shells aren't projected on, so their neighbours' counts and shares take in part of that weight."]}, "run_times": {"this_property": ["Our DFT code, r²SCAN single point with density of states, 2 runs (24 atoms, 6×6×6 k-mesh, 12×12×12 k-mesh for the density of states): 2.5 to 2.8 min each on 16 vCPUs (Intel Xeon).", "Of these, the runs added for the analysis of the shells (methods run: r²SCAN) used 45 vCPU-minutes.", "Of these, the runs added for the analysis of the Fermi level (methods run: r²SCAN) used 41 vCPU-minutes.", "A calculation may also rest on runs that weren't added for it."]}}